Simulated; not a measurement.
{"formula": "Sr4MnF10", "space_group": "I4/m", "property": "lattice thermal conductivity", "of": {"temperature_K": 600}, "method": {"name": "the phonons' Boltzmann equation with three-phonon, four-phonon and isotope scattering but none by spins, and wave-like tunnelling between branches, on forces from r²SCAN+U", "program": "The DFT code, phono3py 4.13 and FourPhonon 1.3, with our own scripts for the force constants", "known_error": "In our tests near 300 K, some in PBEsol, crystals that were too anharmonic for this method or had imaginary modes came out at 0.3 to 4 times the measured value."}, "notes": ["The crystal is taken as perfectly ordered, and any mixing of its elements on one kind of site, as in a solid solution, would usually lower the conductivity, and greatly if their masses differ widely.", "The forces are those of the ferromagnetic state that was calculated, at 0 K. Heat that the spins carry is left out, and so is their scattering of phonons. That scattering would lower the lattice's part, above all where the spins are disordered. In our test at 300 K, MnF₂, MnO and MnTe, and NiO and Fe₂O₃ with a U, came out at 0.7 to 1.4 times their measured conductivities, but Cr₂O₃ at 3.4 times.", "An element's sites are numbered in the order in which the structure lists them.", "Wavevectors q are in the reciprocal axes of the conventional cell.", "The remaining notes are on the crystal's structure and ground state.", "In our tests on five chlorides and bromides, the gap in r²SCAN with a U was up to 1.5 eV too narrow. We have tested no fluoride, whose gap may be several eV too narrow.", "r²SCAN+U can choose the wrong magnetic order, or give one to a crystal that really has none."], "caution": "Some of these results are doubtful; see the notes after them.", "values": {"conductivity_W_per_m_K": null}, "structure": {"cell": {"a": 8.957, "c": 5.677}, "sites": [["Sr", "8h", 0.2035, 0.3988, 0], ["Mn", "2a", 0, 0, 0], ["F", "4d", 0, 0.5, 0.25], ["F", "16i", 0.0956, 0.1896, 0.2362]], "relaxed_in": "r²SCAN+U (U = 1.7 eV on Mn)", "starting_structure": "a calculated one from the Alexandria database"}, "ground_state": {"method": "r²SCAN+U", "program": "dft", "energy_above_hull_meV_per_atom": 35, "magnetic_order": "ferromagnetic", "kind_of_order_is_decided_in_this_method": false}, "notes_on_the_results": {"notes": ["The conductivity isn't settled, since in displacements as large as thermal motion's at 600 K the cubic forces are 30.2% of the harmonic ones, and we trust force constants of the lattice at rest only up to 30%. The fitted force constants give no imaginary phonon.", "Its phonons' widths are on average 38.0% of their frequencies, counting none as over 100%, where we trust this perturbation theory only up to 8%. Without four-phonon scattering, whose calculated rates are unsure once they are so high, the mean width would be 23.6%. The solution itself came to 0.72 W/(m K), as a mean over directions. That and the figures below may be far off, and count as no values. In our tests, crystals that were too anharmonic mostly came out at 0.4 to 0.9 times their measured conductivities, but CuI at 4 times. The force constants were fitted to the forces in 92 randomly displaced supercells, with Born charges found by perturbation theory with PBEsol+U, on the crystal as relaxed in that, with a U of 3.9 eV on Mn.", "By direction, the solution came to 0.70 W/(m K) in the plane of a and b, and 0.77 along c.", "The heat capacity is 2.66 MJ/(m³ K). In displacements as large as classical thermal motion's, the cubic forces are 30% of the harmonic ones. The strongest bonds set that figure, which says little of a loosely held atom. Over all the modes, most of which carry little heat, the phonons' widths are on average 38.0% of their frequencies, and would be 23.6% without four-phonon scattering. Four-phonon collisions make 42% of the scattering of those that carry the heat.", "Half of the heat is carried by phonons below 88 cm⁻¹, and nine tenths below 292, in a spectrum that reaches 393. Half is carried by free paths of over 0.27 nm, in modes that hold 4.2% of the heat capacity. Half is carried by phonons that are faster than 2.1 km/s, and half by those that live longer than 0.15 ps. These medians follow whichever modes still carry the heat, so more scattering can raise them.", "By frequency, in steps of 50 cm⁻¹ from zero, the shares of the heat are 30, 23, 12, 7, 9, 11, 3 and 5%. By branch, counted from the lowest at each wavevector, the first 6 carry 8, 28, 9, 8, 1 and 2%, and the other 39 together 44%.", "These are the 8 modes with the largest shares of the heat on this mesh of 450 wavevectors, each with its number of equivalent wavevectors, its frequency, speed and lifetime, and their joint share: branch 2 at q = (1/5, 0, 1/9), ×8, 31 cm⁻¹, 3.0 km/s, 2.8 ps, 7.3%; branch 3 at q = (0, 0, 1/9), ×2, 37 cm⁻¹, 5.6 km/s, 2.2 ps, 5.1%; branch 2 at q = (1/5, 0, 0), ×4, 20 cm⁻¹, 2.9 km/s, 2.9 ps, 4.3%; branch 2 at q = (1/5, 0, 2/9), ×8, 42 cm⁻¹, 3.1 km/s, 0.89 ps, 2.0%; branch 2 at q = (2/5, 0, 1/9), ×8, 44 cm⁻¹, 2.9 km/s, 0.54 ps, 1.1%; branch 2 at q = (2/5, 0, 2/9), ×8, 58 cm⁻¹, 2.5 km/s, 0.78 ps, 1.1%; branch 2 at q = (1/5, 1/5, 1/9), ×8, 36 cm⁻¹, 3.0 km/s, 0.40 ps, 0.9%; branch 2 at q = (1/5, 1/5, 2/9), ×8, 48 cm⁻¹, 2.8 km/s, 0.46 ps, 0.8%. The modes nearest Γ also stand for the longer waves that the mesh misses, so their shares, and those of the lowest frequencies, depend on the mesh. The four-phonon rates are sampled at random, so the lifetime and share of a mode that is scattered mostly that way can be far off.", "It would be 29% higher without four-phonon scattering, the same with one isotope of each element, and the same by relaxation times. Tunnelling between modes gives 76% of it, or 0.55 W/(m K), which is left out of the shares of the heat above. Our own correction for the longest sound waves, which phono3py's mesh samples poorly, gives 2% of the conductivity. In grains of 100 nm, whose walls scatter every phonon, it is 0.72 W/(m K), or 100% as much. That includes 0.55 W/(m K) of tunnelling, which was calculated again with the walls' scattering added to the modes' widths. Of the heat in those grains, tunnelling aside, half is carried below 92 cm⁻¹ and nine tenths below 292, and the lowest three branches carry 44%. With tunnelling, the conductivity within such a grain is 0.70 W/(m K) along a, 0.70 along b and 0.76 along c. Tunnelling isn't calculated again for the mean values without four-phonon scattering and with one isotope of each element, but is held at 0.55 W/(m K).", "By the fitted force constants, the lowest optical mode at Γ is 44 cm⁻¹, with 97% of its kinetic energy on F (97% on F2); and the lowest mode of the waves that double the cell, at q = (1/2, 1/2, 0), is 41 cm⁻¹, moving the atoms mostly along c, with 51% of its kinetic energy on Sr and 49% on F (43% on F2). A mode can be low because its atoms are heavy, so these shares needn't show which atom is held most loosely.", "At 600 K its phonons are strongly damped. Heat then also shifts their frequencies, which is left out, and can change the value by a third or more.", "A separate calculation of its harmonic spectrum, by frozen waves, found no imaginary mode at its own wavevectors.", "The remaining notes are on the crystal's structure and ground state.", "The magnetic order is undecided, since the lowest states are too close to rank with confidence.", "The gap depends on the order: in r²SCAN+U and on the same k-points, another state, with opposed spins and no net moment, has a gap that is 0.24 eV wider."]}, "run_times": {"this_property": ["Drawing of randomly displaced supercells: 2 s on 4 vCPUs (AMD EPYC).", "r²SCAN+U single point, 96 runs (spin-polarised): from 11 s (45 atoms, 6 k-points) to 38 s (75 atoms, 2×2×2 k-mesh) on 16 vCPUs (AMD EPYC), summing to 32 min.", "PBEsol+U single point, 2 runs (15 atoms, spin-polarised): 9 s (45 k-points) and 19 s (180 k-points) on 4 vCPUs (AMD EPYC).", "PBEsol+U relaxation (15 atoms, 45 k-points, spin-polarised, 5 steps): 14 s on 4 vCPUs (AMD EPYC).", "PBEsol+U single point with band energies (15 atoms, 180 k-points, bands at 42 k-points, spin-polarised): 10 s on 16 vCPUs (AMD EPYC).", "PBEsol+U single point with band energies (15 atoms, 180 k-points, bands at 6 k-points, spin-polarised): 17 s on 4 vCPUs (AMD EPYC).", "PBEsol+U DFPT permittivity and Born charges with their ground state (15 atoms, 45 k-points, further k-points of its own for the field's response, spin-polarised): 17 s on 16 vCPUs (AMD EPYC).", "phono3py and FourPhonon, phonon Boltzmann transport with three-phonon scattering and randomly sampled four-phonon processes, after a fit of force constants to given forces (15 atoms, 450 three-phonon q-points): 3.8 min on 16 vCPUs (Intel Xeon).", "Together these used 9.6 vCPU-hours."]}}